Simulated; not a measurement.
{"formula": "K3Co(NO2)6", "space_group": "Fm-3", "property": "electric field gradients and quadrupole couplings", "method": {"name": "r²SCAN+U (U = 2.3 eV on Co)", "program": "dft", "known_error": "In our tests on 74 crystals, none a known magnet or with a U, 83 quadrupole couplings lay typically 10% from the measured ones, but small ones can be far off, and in four salts with nearly degenerate d orbitals Fe's Mössbauer splittings were mostly 1.6 to 3 times too large."}, "notes": ["The gradients are for atoms at rest. Vzz is the tensor's principal value of largest size. A coupling is the size of eQVzz/h, for the isotope's tabulated quadrupole moment Q (Stone, IAEA, INDC(NDS)-0833, 2021). A site's number counts its element's sites in the structure's order.", "The remaining notes are on the crystal's structure and ground state.", "In a compound of low-spin Fe, Co or Ni without moments, the gap in r²SCAN+U can be too wide as well as too narrow."], "values": {"sites": {"K1": {"Vzz_1e21_V_per_m2": 0.0}, "K2": {"Vzz_1e21_V_per_m2": 0.0}, "Co": {"Vzz_1e21_V_per_m2": 0.0}, "N": {"Vzz_1e21_V_per_m2": -7.98, "asymmetry": 0.3, "Vzz_axis": "along ⟨100⟩", "isotope": "14N", "quadrupole_coupling_size_MHz": 3.95, "highest_NQR_line_MHz": 3.26}, "O": {"Vzz_1e21_V_per_m2": -20.9, "asymmetry": 0.6, "isotope": "17O", "quadrupole_coupling_size_MHz": 12.9, "highest_NQR_line_MHz": 3.65}}}, "structure": {"cell": {"a": 10.446}, "sites": [["K", "4a", 0, 0, 0], ["K", "8c", 0.25, 0.25, 0.25], ["Co", "4b", 0.5, 0.5, 0.5], ["N", "24e", 0.3139, 0, 0], ["O", "48h", 0, 0.1024, 0.2547]], "relaxed_in": "r²SCAN+U (U = 2.3 eV on Co)", "starting_structure": "a calculated one from the Materials Project"}, "ground_state": {"method": "r²SCAN+U", "program": "dft", "energy_above_hull_meV_per_atom": 97, "magnetic_order": "none"}, "notes_on_the_results": {"notes": ["By Löwdin's projections, N's p orbital along the axis of Vzz holds 1.33 electrons, and the two across it 0.99 each on average. These counts move charge from anions to cations, so they compare only between sites with like neighbours, and to about 0.03 electron. In our tests such counts followed large changes of a gradient, but not always those of about 10%."]}, "run_times": {"this_property": ["r²SCAN+U single point with electric field gradients (22 atoms, 5×5×5 k-mesh): 11 s on 4 vCPUs (AMD EPYC).", "r²SCAN+U single point (22 atoms, 5×5×5 k-mesh): 14 s on 4 vCPUs (AMD EPYC).", "Together these used 1.7 vCPU-minutes."]}}